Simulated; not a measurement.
{"formula": "SrZn2Sb2", "space_group": "P-3m1", "property": "band gap", "method": {"name": "HSE06, without phonons or spin–orbit coupling, but for the values that name the coupling", "program": "dft"}, "notes": ["The change that spin–orbit coupling makes to the gap is from HSE06 made self-consistent with it.", "The gap with the coupling is the one to compare with measurement.", "In our tests on 16 gaps under 4 eV, HSE06 with the coupling was 0.2 eV narrower than measured on average, and it can be 1 eV narrower in an ionic crystal."], "caution": "Some of these results are doubtful; see the notes after them.", "values": {"band_gap_eV": 0.38, "gap_type": "direct", "valence_top_at": "Γ", "conduction_bottom_at": "Γ", "least_direct_gap_eV": 0.38, "band_gap_with_spin_orbit_eV": 0.12, "gap_type_with_spin_orbit": "indirect, but nearly direct", "least_direct_gap_with_spin_orbit_eV": 0.13}, "measured": ["Measured: band gap 0.27 eV (polycrystal, thermal gap from the Seebeck maximum)."], "structure": {"cell": {"a": 4.486, "c": 7.681}, "sites": [["Sr", "1a", 0, 0, 0], ["Zn", "2d", "1/3", "2/3", 0.3673], ["Sb", "2d", "1/3", "2/3", 0.7293]], "relaxed_in": "r²SCAN+rVV10", "starting_structure": "a measured one from the Crystallography Open Database"}, "ground_state": {"method": "r²SCAN+rVV10", "program": "dft", "energy_above_hull_meV_per_atom": 0, "band_gap_eV": 0.0, "band_gap_with_spin_orbit_eV": 0.0, "magnetic_order": "none"}, "notes_on_the_results": {"notes": ["In so narrow a gap the coupling may have inverted the bands, which this calculation doesn't check.", "The remaining notes are on the crystal's structure and ground state.", "Learned potentials relaxed some other structures of this formula and put them higher, and DFT didn't calculate them, so one may still be lower.", "The ground state's bands, in r²SCAN+rVV10, touch or overlap only slightly, and that functional can close a real gap."], "on_the_method": {"known_error": "In our tests on 27 semiconductors to which it gave under 1 eV, HSE06 missed the measured gap by 0.2 eV on average."}}, "run_times": {"this_property": ["HSE06 single point with band energies, 4 runs (5 atoms, 144 k-points): from 15 s (bands at 1 k-point) to 41 s (bands at 4 k-points) on 16 vCPUs, summing to 2.0 min.", "HSE06+SOC single point with band energies, 3 runs (5 atoms, 144 k-points): from 96 s (bands at 1 k-point) to 3.0 min (bands at 4 k-points) on 16 vCPUs (AMD EPYC), summing to 7.2 min.", "Together these used 2.5 vCPU-hours."]}}